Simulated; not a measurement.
{"formula": "CuCrZrS4", "space_group": "Cm", "property": "lattice thermal conductivity", "of": {"temperature_K": 300}, "method": {"name": "the phonons' Boltzmann equation with three-phonon, four-phonon and isotope scattering but none by spins, and wave-like tunnelling between branches, on forces from r²SCAN", "program": "The DFT code, phono3py 4.13 and FourPhonon 1.3, with our own scripts for the force constants", "known_error": "In our test of r²SCAN near 300 K on 44 crystals that are bonded in three dimensions, it lay typically 13% above single crystals' measured values and 50% above polycrystals', and one in ten was off by a factor of 2. None of those was a metal or a magnet, or held hydrogen."}, "notes": ["The crystal is taken as perfectly ordered, and any mixing of its elements on one kind of site, as in a solid solution, would usually lower the conductivity, and greatly if their masses differ widely.", "The conductivity is a mean over directions, for the perfect lattice as it is at 0 K, whether or not that survives to this temperature.", "The force constants were fitted to the forces in 100 randomly displaced supercells, with Born charges found by perturbation theory with PBEsol+U, on the crystal as relaxed in that, with a U of 2.8 eV on Cr.", "The forces are those of the antiferromagnetic state that was calculated, at 0 K. Heat that the spins carry is left out, and so is their scattering of phonons. That scattering would lower the lattice's part, above all where the spins are disordered. In our test at 300 K, MnF₂, MnO and MnTe, and NiO and Fe₂O₃ with a U, came out at 0.7 to 1.4 times their measured conductivities, but Cr₂O₃ at 3.4 times.", "The strongest bonds set the cubic forces' share, which says little of a loosely held atom.", "The carriers' medians are weighted by the heat that each mode carries, and that of the free path needn't be the product of the other two. These medians follow whichever modes still carry the heat, so more scattering can raise them.", "The carriers' speed along a direction is only its part that way, and the figures that name no direction are of the mean.", "Branches are counted from the lowest at each wavevector.", "The phonons' mesh has 1,530 wavevectors, and a listed mode's share of the heat is that of all its equivalent wavevectors together. The modes nearest Γ also stand for the longer waves that the mesh misses, so their shares, and those of the lowest frequencies, depend on the mesh.", "Tunnelling between branches is in the conductivity, and is left out of the shares of the heat and of the medians.", "The heat capacity and the diffusivity too are the vibrations' alone.", "Wavevectors q are in the reciprocal axes of the conventional cell.", "The remaining notes are on the crystal's structure and ground state.", "r²SCAN can choose the wrong magnetic order, or give one to a crystal that really has none."], "caution": "The crystal's structure or ground state is in some doubt; see the notes after the results.", "structure": {"cell": {"a": 12.549, "b": 3.599, "c": 6.189, "beta": 98.67}, "sites": [["Cu", "2a", 0, 0, 0], ["Cr", "2a", 0.2179, 0, 0.0656], ["Zr", "2a", 0.712, 0, 0.5578], ["S", "2a", 0.0973, 0, 0.7097], ["S", "2a", 0.3265, 0, 0.4224], ["S", "2a", 0.5959, 0, 0.1819], ["S", "2a", 0.8229, 0, 0.9479]], "relaxed_in": "r²SCAN", "starting_structure": "a calculated one from the Alexandria database"}, "values": {"conductivity_W_per_m_K": 3.4, "conductivity_by_axis_W_per_m_K": {"a": 2.3, "b": 4.6, "c": 3.1}, "isotopically_pure_conductivity_W_per_m_K": 3.4, "conductivity_in_100_nm_grains_W_per_m_K": 2.1, "conductivity_by_axis_within_one_100_nm_grain_W_per_m_K": {"a": 1.1, "b": 3.2, "c": 1.8}, "frequency_below_which_heat_is_carried_in_100_nm_grains_cm-1": {"50%": 51, "90%": 156}, "percent_of_heat_by_the_lowest_three_branches_in_100_nm_grains": 69, "lattice_thermal_diffusivity_mm2_per_s": 1.8, "isochoric_heat_capacity_MJ_per_m3_K": 1.89, "heat_carriers": {"median_free_path_nm": 57, "median_speed_km_per_s": 2.8, "median_lifetime_ps": 20, "percent_of_heat_capacity_that_carries_half_the_heat": 0.47}, "heat_carriers_along_the_best_direction": {"median_speed_km_per_s": 2.3, "median_lifetime_ps": 11, "percent_of_heat_capacity_that_carries_half_the_heat": 0.69}, "heat_carriers_along_the_worst_direction": {"median_speed_km_per_s": 2.0, "median_lifetime_ps": 32, "percent_of_heat_capacity_that_carries_half_the_heat": 0.1}, "frequency_below_which_heat_is_carried_cm-1": {"50%": 37, "90%": 133}, "percent_of_heat_by_frequency_cm-1": {"0 to 20": 16, "20 to 40": 39, "40 to 60": 20, "60 to 80": 6, "80 to 100": 5, "100 to 120": 3, "120 to 140": 3, "140 to 160": 3, "160 to 180": 1, "over 180": 5}, "percent_of_heat_by_branch": {"1": 32, "2": 29, "3": 20, "4": 5, "5": 2, "6": 2, "7 to 21": 10}, "modes_that_carry_the_most_heat": [{"branch": 2, "at": "q = (0, 1/17, 0)", "equivalent_wavevectors": 2, "frequency_cm-1": 17, "speed_km_per_s": 3.5, "lifetime_ps": 140, "percent_of_heat": 3.7}, {"branch": 3, "at": "q = (0, 0, 1/9)", "equivalent_wavevectors": 2, "frequency_cm-1": 32, "speed_km_per_s": 5.2, "lifetime_ps": 45, "percent_of_heat": 3.0}, {"branch": 1, "at": "q = (1/5, 1/17, 0)", "equivalent_wavevectors": 4, "frequency_cm-1": 19, "speed_km_per_s": 3.1, "lifetime_ps": 68, "percent_of_heat": 2.5}, {"branch": 2, "at": "q = (0, 0, 1/9)", "equivalent_wavevectors": 2, "frequency_cm-1": 20, "speed_km_per_s": 3.1, "lifetime_ps": 98, "percent_of_heat": 2.3}, {"branch": 3, "at": "q = (1/5, 0, −1/9)", "equivalent_wavevectors": 2, "frequency_cm-1": 36, "speed_km_per_s": 4.7, "lifetime_ps": 46, "percent_of_heat": 2.2}, {"branch": 2, "at": "q = (1/5, 1/17, 0)", "equivalent_wavevectors": 4, "frequency_cm-1": 25, "speed_km_per_s": 3.2, "lifetime_ps": 53, "percent_of_heat": 2.0}, {"branch": 2, "at": "q = (1/5, 0, −1/9)", "equivalent_wavevectors": 2, "frequency_cm-1": 22, "speed_km_per_s": 3.1, "lifetime_ps": 80, "percent_of_heat": 1.8}, {"branch": 1, "at": "q = (1/5, 1/17, −1/9)", "equivalent_wavevectors": 4, "frequency_cm-1": 24, "speed_km_per_s": 3.0, "lifetime_ps": 52, "percent_of_heat": 1.7}], "heat_capacity_weighted_anharmonic_linewidth_percent_of_frequency": 3.7, "cubic_forces_at_classical_thermal_displacements_percent_of_harmonic": 20, "four_phonon_percent_of_heat_carrying_phonons_scattering": 13, "tunnelling_percent_of_conductivity": 6}, "ground_state": {"method": "r²SCAN", "program": "dft", "energy_above_hull_meV_per_atom": 52, "magnetic_order": "antiferromagnetic"}, "notes_on_the_results": {"notes": ["The conductivity would be 15% higher without four-phonon scattering, and unchanged in the relaxation-time approximation.", "Our own correction for the longest sound waves, which phono3py's mesh samples poorly, gives 15% of the conductivity.", "The grains' walls are taken to scatter every phonon. The conductivity in grains includes 0.19 W/(m K) of tunnelling, which was calculated again with the walls' scattering added to the modes' widths. The values by axis within one grain include tunnelling.", "Tunnelling isn't calculated again for the mean values without four-phonon scattering and with one isotope of each element, but is held at 0.19 W/(m K).", "By the fitted force constants, the lowest optical mode at Γ is 70 cm⁻¹, moving the atoms mostly along b, with 64% of its kinetic energy on Cu and 28% on Zr; and the lowest mode of the waves that double the cell, at the zone-boundary point q = (1, 0, 0), is 35 cm⁻¹, moving the atoms mostly along c, with 36% of its kinetic energy on S, 30% on Zr, 18% on Cu and 16% on Cr. Under 40 cm⁻¹ the fit can be off by tens of cm⁻¹, and can hide a weak instability. A mode can be low because its atoms are heavy, so these shares needn't show which atom is held most loosely.", "A separate calculation of its harmonic spectrum, by frozen waves, found no imaginary mode at its own wavevectors.", "The remaining notes are on the crystal's structure and ground state.", "The crystal lies 52 meV per atom above another structure of this formula, one from the Materials Project in space group Imma.", "Without a U, the gap in r²SCAN of a compound with moments on an open d shell can be several times too narrow."]}, "run_times": {"this_property": ["Drawing of randomly displaced supercells: 1 s on 4 vCPUs (AMD EPYC).", "r²SCAN single point, 104 runs (spin-polarised): from 11 s (42 atoms, 2×2×2 k-mesh) to 2.1 min (70 atoms, 16 k-points) on 16 vCPUs (Intel Xeon), summing to 80 min.", "PBEsol+U single point, 7 runs (14 atoms, spin-polarised): from 8 s to 15 s (both of those: 24 k-points, light settings) on 4 vCPUs (AMD EPYC), summing to 83 s.", "PBEsol+U single point, 2 runs (14 atoms, spin-polarised): 15 s (144 k-points) and 23 s (192 k-points) on 16 vCPUs (Intel Xeon).", "PBEsol+U relaxation (14 atoms, 80 k-points, spin-polarised, 7 steps): 33 s on 16 vCPUs (AMD EPYC).", "PBEsol+U search for the lowest filling of the orbitals (14 atoms, 15 k-points, spin-polarised, light settings): 12 s on 4 vCPUs (AMD EPYC).", "PBEsol+U single point with band energies, 3 runs (14 atoms, 144 k-points, spin-polarised): from 18 s (bands at 11 k-points) to 60 s (bands at 156 k-points) on 16 vCPUs (Intel Xeon), summing to 1.7 min.", "PBEsol+U DFPT permittivity and Born charges with their ground state (14 atoms, 144 k-points, 972-point k-mesh for the density and further k-points of its own for the field's response, spin-polarised): 5.6 min on 32 vCPUs (Intel Xeon).", "phono3py and FourPhonon, phonon Boltzmann transport with three-phonon scattering and randomly sampled four-phonon processes, after a fit of force constants to given forces (7 atoms, 1,530 three-phonon q-points): 6.2 min on 16 vCPUs (AMD EPYC).", "Together these used 27 vCPU-hours."]}}